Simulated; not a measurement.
{"material": "amorphous Zr₀.₆Nd₀.₄O₁.₈ on GaN", "family": "amorphous insulators on GaN and silicon carbide", "design": {"channel": "GaN", "host": "Zr", "guest": "Nd", "share": 0.4, "nitrogen": 0}, "what": "one periodic stack of amorphous Zr₀.₆Nd₀.₄O₁.₈ and GaN(0001), with two interfaces", "formula": "Ga120Nd14Zr21H18N120O72", "method": "Quenched from the melt with the learned potential PET-MAD, and partly relaxed in r²SCAN (our DFT code) with the channel's inner planes held. The barriers use this stack's line-up, HSE06 edges for the channel, and dielectric-dependent PBE0 edges for the vibrating glass. The channel is two mirrored halves, whose backs are capped with hydrogen and face each other across a gap.", "check_against_measurements": {"summary": "Barriers for holes were compared with 18 photoemission values from three groups, mostly of simple oxides on GaN. A change of insulator within one group's values was 0.63 eV off, against 1.03 eV for predicting no change, but among the metal oxides alone it was hardly better than predicting no change. Barriers for electrons failed the same check (1.6 eV off, no better than no change), and oxynitrides, the interface's own dipole and the other properties are unchecked.", "properties": {"barrier for holes": {"bar": "missed, with an error in a change of 0.63 eV, where 0.5 was allowed and predicting no change gives 1.03", "least_change_taken_as_resolved": "0.65 eV"}}, "failed": {"barrier for electrons": "an error in a change of 1.63 eV, against a bar of 0.50 and 1.60 for predicting no change"}}, "known_limit": "Against 12 measured cases on GaN and SiC, ten of this method's conduction edges were within about 0.8 eV, as often high as low. MgO's was about 3 eV too low, and that of an oxide of Al and Ti 1.5 eV too high. So a change in the barrier for electrons between insulators was no better than predicting none. Where our DFT code holds a lanthanide's 4f shell in the core, it uses pslibrary's PAW files with an added f projector. That projector was set by agreement with VASP, so a repeat in VASP isn't wholly independent.", "caveats": ["The learned potential treated Nd as La. DFT has Nd with its 4f shell in the core, so the edges leave out any 4f levels.", "By our own rule, a cell is partly crystallised if its cations' strongest Bragg peak is over half a perfect crystal's. Glassy ones have 0.15 to 0.4 of it, and some lie between.", "The hybrid's gaps of these glasses can miss those of real films by about 2 eV either way. Silica's is 9.9 eV against a measured 8.9 (Afanas'ev and Stesmans, 2000), and MgO's barriers on GaN are 2.3 eV for holes and 0.1 for electrons, against a measured 1.2 and 2.8 (Supardan and colleagues, 2019)."], "against_photoemission": "This very pair wasn't compared. In the check's ZrO₂ on GaN, the insulator's conduction edge over the channel's valence edge is 0.32 eV below one group's measured value, and the barrier for holes is 0.75 eV above one group's measured value. This design may miss by another amount.", "quench_ps": 13.8, "partly_crystallised": false, "strongest_bragg_peak_of_the_cations": 0.247, "barriers_ev": {"electrons": 1.34, "holes": 1.08}, "r2scan_gap_at_one_k_point_ev": 2.294, "largest_force_left_ev_angstrom": 0.171, "structure_from_learned_potential": {"lattice_angstrom": [[9.567, 5.524, 0.0], [-9.567, 5.524, 0.0], [0.0, 0.0, 45.958]], "sites_fractional": [["Ga", 0.0014, 0.5013, 0.6091], ["Ga", 0.1665, 0.8376, 0.6071], ["Ga", 0.0038, 0.0007, 0.6103], ["Ga", 0.1702, 0.3336, 0.6106], ["Ga", 0.3357, 0.6693, 0.6116], ["Ga", 0.3365, 0.167, 0.61], ["Ga", 0.5032, 0.5001, 0.6103], ["Ga", 0.6677, 0.8327, 0.6101], ["Ga", 0.4989, 0.9991, 0.6093], ["Ga", 0.6727, 0.3356, 0.61], ["Ga", 0.8386, 0.6687, 0.6125], ["Ga", 0.8314, 0.1619, 0.6094], ["N", 0.17, 0.6676, 0.5967], ["N", 0.3359, 0.0035, 0.5949], ["N", 0.1713, 0.1695, 0.5966], ["N", 0.3353, 0.5026, 0.5976], ["N", 0.5004, 0.8326, 0.5966], ["N", 0.5042, 0.3354, 0.5967], ["N", 0.6699, 0.6659, 0.5974], ["N", 0.8336, 0.9977, 0.5962], ["N", 0.6674, 0.1655, 0.5962], ["N", 0.836, 0.5022, 0.5963], ["N", 0.998, 0.833, 0.5955], ["N", 0.002, 0.332, 0.5971], ["Ga", 0.1676, 0.6666, 0.5539], ["Ga", 0.334, 0.0011, 0.5532], ["Ga", 0.1672, 0.1668, 0.5541], ["Ga", 0.3336, 0.5005, 0.5544], ["Ga", 0.5, 0.8331, 0.554], ["Ga", 0.5006, 0.3336, 0.5541], ["Ga", 0.6678, 0.6665, 0.5545], ["Ga", 0.8334, 0.9995, 0.5539], ["Ga", 0.6668, 0.1666, 0.5538], ["Ga", 0.8334, 0.5008, 0.554], ["Ga", 0.9986, 0.8329, 0.5537], ["Ga", 0.0003, 0.3329, 0.5541], ["N", 0.0, 0.5, 0.5401], ["N", 0.1667, 0.8333, 0.5401], ["N", 0.0, 0.0, 0.5401], ["N", 0.1667, 0.3333, 0.5401], ["N", 0.3333, 0.6667, 0.5401], ["N", 0.3333, 0.1667, 0.5401], ["N", 0.5, 0.5, 0.5401], ["N", 0.6667, 0.8333, 0.5401], ["N", 0.5, 0.0, 0.5401], ["N", 0.6667, 0.3333, 0.5401], ["N", 0.8333, 0.6667, 0.5401], ["N", 0.8333, 0.1667, 0.5401], ["Ga", 0.0, 0.5, 0.4975], ["Ga", 0.1667, 0.8333, 0.4975], ["Ga", 0.0, 0.0, 0.4975], ["Ga", 0.1667, 0.3333, 0.4975], ["Ga", 0.3333, 0.6667, 0.4975], ["Ga", 0.3333, 0.1667, 0.4975], ["Ga", 0.5, 0.5, 0.4975], ["Ga", 0.6667, 0.8333, 0.4975], ["Ga", 0.5, 0.0, 0.4975], ["Ga", 0.6667, 0.3333, 0.4975], ["Ga", 0.8333, 0.6667, 0.4975], ["Ga", 0.8333, 0.1667, 0.4975], ["N", 0.1667, 0.6667, 0.4836], ["N", 0.3333, 1.0, 0.4836], ["N", 0.1667, 0.1667, 0.4836], ["N", 0.3333, 0.5, 0.4836], ["N", 0.5, 0.8333, 0.4836], ["N", 0.5, 0.3333, 0.4836], ["N", 0.6667, 0.6667, 0.4836], ["N", 0.8333, 1.0, 0.4836], ["N", 0.6667, 0.1667, 0.4836], ["N", 0.8333, 0.5, 0.4836], ["N", 0.0, 0.8333, 0.4836], ["N", 1.0, 0.3333, 0.4836], ["Ga", 0.1667, 0.6667, 0.441], ["Ga", 0.3333, 1.0, 0.441], ["Ga", 0.1667, 0.1667, 0.441], ["Ga", 0.3333, 0.5, 0.441], ["Ga", 0.5, 0.8333, 0.441], ["Ga", 0.5, 0.3333, 0.441], ["Ga", 0.6667, 0.6667, 0.441], ["Ga", 0.8333, 1.0, 0.441], ["Ga", 0.6667, 0.1667, 0.441], ["Ga", 0.8333, 0.5, 0.441], ["Ga", 0.0, 0.8333, 0.441], ["Ga", 1.0, 0.3333, 0.441], ["N", 0.0, 0.5, 0.427], ["N", 0.1667, 0.8333, 0.427], ["N", 0.0, 0.0, 0.427], ["N", 0.1667, 0.3333, 0.427], ["N", 0.3333, 0.6667, 0.427], ["N", 0.3333, 0.1667, 0.427], ["N", 0.5, 0.5, 0.427], ["N", 0.6667, 0.8333, 0.427], ["N", 0.5, 0.0, 0.427], ["N", 0.6667, 0.3333, 0.427], ["N", 0.8333, 0.6667, 0.427], ["N", 0.8333, 0.1667, 0.427], ["Ga", 0.0, 0.5, 0.3845], ["Ga", 0.1667, 0.8333, 0.3845], ["Ga", 0.0, 0.0, 0.3845], ["Ga", 0.1667, 0.3333, 0.3845], ["Ga", 0.3333, 0.6667, 0.3845], ["Ga", 0.3333, 0.1667, 0.3845], ["Ga", 0.5, 0.5, 0.3845], ["Ga", 0.6667, 0.8333, 0.3845], ["Ga", 0.5, 0.0, 0.3845], ["Ga", 0.6667, 0.3333, 0.3845], ["Ga", 0.8333, 0.6667, 0.3845], ["Ga", 0.8333, 0.1667, 0.3845], ["N", 0.1667, 0.6667, 0.3705], ["N", 0.3333, 1.0, 0.3705], ["N", 0.1667, 0.1667, 0.3705], ["N", 0.3333, 0.5, 0.3705], ["N", 0.5, 0.8333, 0.3705], ["N", 0.5, 0.3333, 0.3705], ["N", 0.6667, 0.6667, 0.3705], ["N", 0.8333, 1.0, 0.3705], ["N", 0.6667, 0.1667, 0.3705], ["N", 0.8333, 0.5, 0.3705], ["N", 0.0, 0.8333, 0.3705], ["N", 1.0, 0.3333, 0.3705], ["H", 0.3333, 1.0, 0.3483], ["H", 0.1667, 0.1667, 0.3483], ["H", 0.3333, 0.5, 0.3483], ["H", 0.5, 0.8333, 0.3483], ["H", 0.6667, 0.6667, 0.3483], ["H", 0.6667, 0.1667, 0.3483], ["H", 0.8333, 0.5, 0.3483], ["H", 0.0, 0.8333, 0.3483], ["H", 1.0, 0.3333, 0.3483], ["Ga", 0.0008, 0.4964, 0.9968], ["Ga", 0.1623, 0.8308, 0.9993], ["Ga", 0.004, 0.0038, 0.0011], ["Ga", 0.1755, 0.3357, 0.0], ["Ga", 0.3316, 0.6663, 0.0005], ["Ga", 0.329, 0.1621, 0.0001], ["Ga", 0.5026, 0.5086, 0.0017], ["Ga", 0.6656, 0.8341, 0.0025], ["Ga", 0.5016, 0.0005, 0.0077], ["Ga", 0.6613, 0.332, 0.9994], ["Ga", 0.8343, 0.666, 0.0018], ["Ga", 0.8405, 0.1675, 0.9978], ["N", 0.1634, 0.665, 0.0129], ["N", 0.3321, 0.997, 0.0141], ["N", 0.1684, 0.1668, 0.0151], ["N", 0.3354, 0.5049, 0.0152], ["N", 0.4977, 0.8322, 0.0154], ["N", 0.4952, 0.3337, 0.0134], ["N", 0.6705, 0.6707, 0.0155], ["N", 0.8348, 0.0012, 0.014], ["N", 0.6713, 0.1677, 0.0132], ["N", 0.8332, 0.4955, 0.0131], ["N", 0.0007, 0.8353, 0.0144], ["N", 0.0042, 0.3333, 0.0128], ["Ga", 0.1655, 0.6658, 0.0558], ["Ga", 0.3312, 0.9995, 0.0573], ["Ga", 0.1668, 0.1671, 0.0569], ["Ga", 0.3332, 0.5002, 0.057], ["Ga", 0.4993, 0.8313, 0.058], ["Ga", 0.4992, 0.3334, 0.0562], ["Ga", 0.6674, 0.6669, 0.0574], ["Ga", 0.8343, 0.001, 0.0565], ["Ga", 0.6699, 0.169, 0.0568], ["Ga", 0.8342, 0.4992, 0.0559], ["Ga", 0.0002, 0.8339, 0.0567], ["Ga", 0.001, 0.3339, 0.0556], ["N", 0.0, 0.5, 0.0704], ["N", 0.1667, 0.8333, 0.0704], ["N", 0.0, 0.0, 0.0704], ["N", 0.1667, 0.3333, 0.0704], ["N", 0.3333, 0.6667, 0.0704], ["N", 0.3333, 0.1667, 0.0704], ["N", 0.5, 0.5, 0.0704], ["N", 0.6667, 0.8333, 0.0704], ["N", 0.5, 0.0, 0.0704], ["N", 0.6667, 0.3333, 0.0704], ["N", 0.8333, 0.6667, 0.0704], ["N", 0.8333, 0.1667, 0.0704], ["Ga", 0.0, 0.5, 0.113], ["Ga", 0.1667, 0.8333, 0.113], ["Ga", 0.0, 0.0, 0.113], ["Ga", 0.1667, 0.3333, 0.113], ["Ga", 0.3333, 0.6667, 0.113], ["Ga", 0.3333, 0.1667, 0.113], ["Ga", 0.5, 0.5, 0.113], ["Ga", 0.6667, 0.8333, 0.113], ["Ga", 0.5, 0.0, 0.113], ["Ga", 0.6667, 0.3333, 0.113], ["Ga", 0.8333, 0.6667, 0.113], ["Ga", 0.8333, 0.1667, 0.113], ["N", 0.1667, 0.6667, 0.127], ["N", 0.3333, 1.0, 0.127], ["N", 0.1667, 0.1667, 0.127], ["N", 0.3333, 0.5, 0.127], ["N", 0.5, 0.8333, 0.127], ["N", 0.5, 0.3333, 0.127], ["N", 0.6667, 0.6667, 0.127], ["N", 0.8333, 1.0, 0.127], ["N", 0.6667, 0.1667, 0.127], ["N", 0.8333, 0.5, 0.127], ["N", 0.0, 0.8333, 0.127], ["N", 1.0, 0.3333, 0.127], ["Ga", 0.1667, 0.6667, 0.1695], ["Ga", 0.3333, 1.0, 0.1695], ["Ga", 0.1667, 0.1667, 0.1695], ["Ga", 0.3333, 0.5, 0.1695], ["Ga", 0.5, 0.8333, 0.1695], ["Ga", 0.5, 0.3333, 0.1695], ["Ga", 0.6667, 0.6667, 0.1695], ["Ga", 0.8333, 1.0, 0.1695], ["Ga", 0.6667, 0.1667, 0.1695], ["Ga", 0.8333, 0.5, 0.1695], ["Ga", 0.0, 0.8333, 0.1695], ["Ga", 1.0, 0.3333, 0.1695], ["N", 0.0, 0.5, 0.1835], ["N", 0.1667, 0.8333, 0.1835], ["N", 0.0, 0.0, 0.1835], ["N", 0.1667, 0.3333, 0.1835], ["N", 0.3333, 0.6667, 0.1835], ["N", 0.3333, 0.1667, 0.1835], ["N", 0.5, 0.5, 0.1835], ["N", 0.6667, 0.8333, 0.1835], ["N", 0.5, 0.0, 0.1835], ["N", 0.6667, 0.3333, 0.1835], ["N", 0.8333, 0.6667, 0.1835], ["N", 0.8333, 0.1667, 0.1835], ["Ga", 0.0, 0.5, 0.226], ["Ga", 0.1667, 0.8333, 0.226], ["Ga", 0.0, 0.0, 0.226], ["Ga", 0.1667, 0.3333, 0.226], ["Ga", 0.3333, 0.6667, 0.226], ["Ga", 0.3333, 0.1667, 0.226], ["Ga", 0.5, 0.5, 0.226], ["Ga", 0.6667, 0.8333, 0.226], ["Ga", 0.5, 0.0, 0.226], ["Ga", 0.6667, 0.3333, 0.226], ["Ga", 0.8333, 0.6667, 0.226], ["Ga", 0.8333, 0.1667, 0.226], ["N", 0.1667, 0.6667, 0.24], ["N", 0.3333, 1.0, 0.24], ["N", 0.1667, 0.1667, 0.24], ["N", 0.3333, 0.5, 0.24], ["N", 0.5, 0.8333, 0.24], ["N", 0.5, 0.3333, 0.24], ["N", 0.6667, 0.6667, 0.24], ["N", 0.8333, 1.0, 0.24], ["N", 0.6667, 0.1667, 0.24], ["N", 0.8333, 0.5, 0.24], ["N", 0.0, 0.8333, 0.24], ["N", 1.0, 0.3333, 0.24], ["H", 0.3333, 1.0, 0.2622], ["H", 0.1667, 0.1667, 0.2622], ["H", 0.3333, 0.5, 0.2622], ["H", 0.5, 0.8333, 0.2622], ["H", 0.6667, 0.6667, 0.2622], ["H", 0.6667, 0.1667, 0.2622], ["H", 0.8333, 0.5, 0.2622], ["H", 0.0, 0.8333, 0.2622], ["H", 1.0, 0.3333, 0.2622], ["O", 0.6492, 0.8519, 0.9628], ["Nd", 0.7977, 0.3389, 0.9289], ["O", 0.6949, 0.7564, 0.9149], ["Nd", 0.597, 0.3801, 0.8634], ["O", 0.3758, 0.5067, 0.7081], ["O", 0.9632, 0.3446, 0.8937], ["O", 0.0868, 0.5778, 0.8175], ["Nd", 0.6383, 0.9569, 0.8005], ["O", 0.109, 0.7025, 0.6966], ["O", 0.0081, 0.0076, 0.6492], ["Zr", 0.9888, 0.3156, 0.6698], ["O", 0.2477, 0.3525, 0.8495], ["O", 0.6219, 0.6207, 0.8519], ["O", 0.2658, 0.9247, 0.9053], ["O", 0.9826, 0.2699, 0.765], ["O", 0.476, 0.995, 0.6493], ["O", 0.6628, 0.1998, 0.8839], ["Zr", 0.1628, 0.9878, 0.9316], ["O", 0.4831, 0.499, 0.6514], ["Zr", 0.9225, 0.5772, 0.6818], ["Nd", 0.8553, 0.9481, 0.6812], ["Nd", 0.8016, 0.8672, 0.867], ["O", 0.6531, 0.8157, 0.6504], ["O", 0.5701, 0.4942, 0.7552], ["O", 0.3625, 0.1889, 0.6505], ["Zr", 0.402, 0.5389, 0.754], ["O", 0.8264, 0.0574, 0.9045], ["Zr", 0.0183, 0.6177, 0.8592], ["Zr", 0.8456, 0.2483, 0.7337], ["O", 0.1282, 0.0702, 0.8135], ["Nd", 0.4415, 0.3449, 0.9371], ["Nd", 0.0911, 0.2842, 0.9238], ["O", 0.6796, 0.3212, 0.6498], ["O", 0.6934, 0.0587, 0.7509], ["O", 0.6005, 0.1505, 0.8112], ["Zr", 0.184, 0.1582, 0.8577], ["Nd", 0.0874, 0.1394, 0.7453], ["O", 0.9217, 0.4004, 0.7013], ["O", 0.9576, 0.8832, 0.913], ["O", 0.8533, 0.1602, 0.9575], ["O", 0.9942, 0.7844, 0.8454], ["O", 0.1978, 0.1749, 0.705], ["Zr", 0.6245, 0.377, 0.7315], ["O", 0.3775, 0.1571, 0.8528], ["O", 0.3841, 0.5054, 0.9089], ["O", 0.0069, 0.4835, 0.9565], ["Zr", 0.5287, 0.174, 0.6718], ["O", 0.9991, 0.4892, 0.6496], ["O", 0.6679, 0.4681, 0.9103], ["O", 0.7838, 0.5701, 0.7153], ["Zr", 0.8259, 0.9598, 0.939], ["O", 0.0122, 0.0241, 0.9603], ["Zr", 0.8378, 0.1866, 0.8661], ["O", 0.6256, 0.3056, 0.9606], ["O", 0.4265, 0.9037, 0.7721], ["O", 0.9629, 0.6251, 0.9028], ["O", 0.4723, 0.1861, 0.753], ["Zr", 0.4958, 0.6825, 0.934], ["O", 0.4967, 0.3188, 0.6971], ["O", 0.6475, 0.1996, 0.7095], ["Nd", 0.4618, 0.9756, 0.8729], ["O", 0.8278, 0.4615, 0.8515], ["Zr", 0.2809, 0.8189, 0.6729], ["O", 0.6781, 0.9836, 0.8526], ["O", 0.4273, 0.5624, 0.8082], ["O", 0.984, 0.1038, 0.8616], ["O", 0.3093, 0.1287, 0.9603], ["Zr", 0.5052, 0.0364, 0.7385], ["Zr", 0.9896, 0.8538, 0.8061], ["O", 0.8391, 0.1563, 0.6501], ["O", 0.6512, 0.7402, 0.7067], ["O", 0.6043, 0.7276, 0.7682], ["O", 0.2621, 0.5953, 0.7694], ["Nd", 0.8059, 0.3815, 0.8035], ["O", 0.5983, 0.4114, 0.8126], ["O", 0.2259, 0.3435, 0.9619], ["O", 0.1484, 0.8338, 0.9594], ["O", 0.3477, 0.6838, 0.9606], ["O", 0.906, 0.2627, 0.8263], ["O", 0.8368, 0.6646, 0.9623], ["O", 0.3929, 0.8144, 0.8293], ["Zr", 0.5057, 0.6571, 0.6751], ["O", 0.2122, 0.1687, 0.9044], ["O", 0.3909, 0.9703, 0.7027], ["O", 0.7944, 0.8486, 0.8155], ["Nd", 0.1413, 0.3845, 0.8042], ["O", 0.2762, 0.3446, 0.7679], ["Zr", 0.3239, 0.313, 0.6784], ["Zr", 0.7551, 0.7135, 0.742], ["Nd", 0.4046, 0.1599, 0.8012], ["O", 0.1603, 0.8536, 0.7897], ["O", 0.1752, 0.8546, 0.6462], ["Nd", 0.3843, 0.6041, 0.8614], ["O", 0.1737, 0.3393, 0.6528], ["O", 0.9473, 0.1777, 0.7059], ["O", 0.8563, 0.6612, 0.6522], ["O", 0.9161, 0.9037, 0.7365], ["O", 0.452, 0.7859, 0.9015], ["O", 0.3506, 0.6892, 0.6548], ["O", 0.5236, 0.5469, 0.9622], ["Nd", 0.188, 0.6902, 0.9264], ["Zr", 0.6285, 0.6142, 0.8068], ["O", 0.7782, 0.3682, 0.7545], ["Zr", 0.8209, 0.6659, 0.9218], ["Zr", 0.2596, 0.7452, 0.7952], ["O", 0.8316, 0.6785, 0.7828], ["O", 0.1899, 0.6306, 0.8757]]}, "structure_after_r2scan": {"lattice_angstrom": [[9.567, 5.524, 0.0], [-9.567, 5.524, 0.0], [0.0, 0.0, 45.958]], "sites_fractional": [["Ga", 0.0003, 0.5015, 0.6099], ["Ga", 0.1664, 0.8381, 0.6076], ["Ga", 0.0022, 0.9992, 0.6114], ["Ga", 0.1692, 0.3343, 0.6114], ["Ga", 0.3351, 0.6705, 0.6122], ["Ga", 0.336, 0.1681, 0.6112], ["Ga", 0.5028, 0.5014, 0.6109], ["Ga", 0.6678, 0.8336, 0.6104], ["Ga", 0.4988, 0.0007, 0.6102], ["Ga", 0.6715, 0.335, 0.6109], ["Ga", 0.8382, 0.6683, 0.6126], ["Ga", 0.832, 0.1626, 0.6099], ["N", 0.1693, 0.6677, 0.597], ["N", 0.3358, 0.0049, 0.5955], ["N", 0.1703, 0.1696, 0.5973], ["N", 0.3347, 0.5035, 0.5979], ["N", 0.4999, 0.8338, 0.597], ["N", 0.5036, 0.336, 0.5972], ["N", 0.6696, 0.6666, 0.5975], ["N", 0.8338, 0.9985, 0.5963], ["N", 0.6675, 0.1659, 0.5966], ["N", 0.835, 0.5012, 0.5965], ["N", 0.9981, 0.8329, 0.5956], ["N", 0.0016, 0.3329, 0.5973], ["Ga", 0.1675, 0.6666, 0.5542], ["Ga", 0.3341, 0.0015, 0.5536], ["Ga", 0.1672, 0.1668, 0.5546], ["Ga", 0.3334, 0.5007, 0.5547], ["Ga", 0.4999, 0.8334, 0.5543], ["Ga", 0.5005, 0.3337, 0.5545], ["Ga", 0.6678, 0.6666, 0.5547], ["Ga", 0.8335, 0.9996, 0.5542], ["Ga", 0.6667, 0.1666, 0.5542], ["Ga", 0.8333, 0.5006, 0.5543], ["Ga", 0.9987, 0.833, 0.5539], ["Ga", 0.0004, 0.3331, 0.5544], ["N", 0.0, 0.5, 0.5401], ["N", 0.1667, 0.8333, 0.5401], ["N", 0.0, 0.0, 0.5401], ["N", 0.1667, 0.3333, 0.5401], ["N", 0.3333, 0.6667, 0.5401], ["N", 0.3333, 0.1667, 0.5401], ["N", 0.5, 0.5, 0.5401], ["N", 0.6667, 0.8333, 0.5401], ["N", 0.5, 0.0, 0.5401], ["N", 0.6667, 0.3333, 0.5401], ["N", 0.8333, 0.6667, 0.5401], ["N", 0.8333, 0.1667, 0.5401], ["Ga", 0.0, 0.5, 0.4975], ["Ga", 0.1667, 0.8333, 0.4975], ["Ga", 0.0, 0.0, 0.4975], ["Ga", 0.1667, 0.3333, 0.4975], ["Ga", 0.3333, 0.6667, 0.4975], ["Ga", 0.3333, 0.1667, 0.4975], ["Ga", 0.5, 0.5, 0.4975], ["Ga", 0.6667, 0.8333, 0.4975], ["Ga", 0.5, 0.0, 0.4975], ["Ga", 0.6667, 0.3333, 0.4975], ["Ga", 0.8333, 0.6667, 0.4975], ["Ga", 0.8333, 0.1667, 0.4975], ["N", 0.1667, 0.6667, 0.4836], ["N", 0.3333, 1.0, 0.4836], ["N", 0.1667, 0.1667, 0.4836], ["N", 0.3333, 0.5, 0.4836], ["N", 0.5, 0.8333, 0.4836], ["N", 0.5, 0.3333, 0.4836], ["N", 0.6667, 0.6667, 0.4836], ["N", 0.8333, 1.0, 0.4836], ["N", 0.6667, 0.1667, 0.4836], ["N", 0.8333, 0.5, 0.4836], ["N", 0.0, 0.8333, 0.4836], ["N", 1.0, 0.3333, 0.4836], ["Ga", 0.1667, 0.6667, 0.441], ["Ga", 0.3333, 1.0, 0.441], ["Ga", 0.1667, 0.1667, 0.441], ["Ga", 0.3333, 0.5, 0.441], ["Ga", 0.5, 0.8333, 0.441], ["Ga", 0.5, 0.3333, 0.441], ["Ga", 0.6667, 0.6667, 0.441], ["Ga", 0.8333, 1.0, 0.441], ["Ga", 0.6667, 0.1667, 0.441], ["Ga", 0.8333, 0.5, 0.441], ["Ga", 0.0, 0.8333, 0.441], ["Ga", 1.0, 0.3333, 0.441], ["N", 0.0, 0.5, 0.427], ["N", 0.1667, 0.8333, 0.427], ["N", 0.0, 0.0, 0.427], ["N", 0.1667, 0.3333, 0.427], ["N", 0.3333, 0.6667, 0.427], ["N", 0.3333, 0.1667, 0.427], ["N", 0.5, 0.5, 0.427], ["N", 0.6667, 0.8333, 0.427], ["N", 0.5, 0.0, 0.427], ["N", 0.6667, 0.3333, 0.427], ["N", 0.8333, 0.6667, 0.427], ["N", 0.8333, 0.1667, 0.427], ["Ga", 0.0, 0.5, 0.3845], ["Ga", 0.1667, 0.8333, 0.3845], ["Ga", 0.0, 0.0, 0.3845], ["Ga", 0.1667, 0.3333, 0.3845], ["Ga", 0.3333, 0.6667, 0.3845], ["Ga", 0.3333, 0.1667, 0.3845], ["Ga", 0.5, 0.5, 0.3845], ["Ga", 0.6667, 0.8333, 0.3845], ["Ga", 0.5, 0.0, 0.3845], ["Ga", 0.6667, 0.3333, 0.3845], ["Ga", 0.8333, 0.6667, 0.3845], ["Ga", 0.8333, 0.1667, 0.3845], ["N", 0.1667, 0.6667, 0.3705], ["N", 0.3333, 1.0, 0.3705], ["N", 0.1667, 0.1667, 0.3705], ["N", 0.3333, 0.5, 0.3705], ["N", 0.5, 0.8333, 0.3705], ["N", 0.5, 0.3333, 0.3705], ["N", 0.6667, 0.6667, 0.3705], ["N", 0.8333, 1.0, 0.3705], ["N", 0.6667, 0.1667, 0.3705], ["N", 0.8333, 0.5, 0.3705], ["N", 0.0, 0.8333, 0.3705], ["N", 1.0, 0.3333, 0.3705], ["H", 0.3333, 1.0, 0.3483], ["H", 0.1667, 0.1667, 0.3483], ["H", 0.3333, 0.5, 0.3483], ["H", 0.5, 0.8333, 0.3483], ["H", 0.6667, 0.6667, 0.3483], ["H", 0.6667, 0.1667, 0.3483], ["H", 0.8333, 0.5, 0.3483], ["H", 0.0, 0.8333, 0.3483], ["H", 1.0, 0.3333, 0.3483], ["Ga", 0.9994, 0.4939, 0.995], ["Ga", 0.1608, 0.8296, 0.9981], ["Ga", 0.0026, 0.0034, 0.0004], ["Ga", 0.1768, 0.3363, 0.9999], ["Ga", 0.3291, 0.6654, 0.9991], ["Ga", 0.3286, 0.1616, 0.999], ["Ga", 0.5015, 0.5083, 0.0007], ["Ga", 0.6629, 0.8322, 0.0018], ["Ga", 0.5005, 0.0001, 0.0066], ["Ga", 0.66, 0.3319, 0.998], ["Ga", 0.8332, 0.6657, 0.0012], ["Ga", 0.838, 0.1659, 0.9975], ["N", 0.1611, 0.6636, 0.0122], ["N", 0.3308, 0.9963, 0.0135], ["N", 0.1679, 0.1659, 0.0147], ["N", 0.3356, 0.5063, 0.015], ["N", 0.4955, 0.8311, 0.0148], ["N", 0.4944, 0.3334, 0.013], ["N", 0.669, 0.6697, 0.0152], ["N", 0.8328, 0.9993, 0.0138], ["N", 0.67, 0.1676, 0.0129], ["N", 0.8329, 0.4955, 0.0122], ["N", 0.0003, 0.8352, 0.0139], ["N", 0.0037, 0.3323, 0.0123], ["Ga", 0.165, 0.6654, 0.0552], ["Ga", 0.3309, 0.9994, 0.0568], ["Ga", 0.1668, 0.1669, 0.0566], ["Ga", 0.3334, 0.5007, 0.0567], ["Ga", 0.4988, 0.8312, 0.0574], ["Ga", 0.499, 0.3334, 0.0557], ["Ga", 0.6671, 0.6667, 0.057], ["Ga", 0.834, 0.0006, 0.0562], ["Ga", 0.6695, 0.1689, 0.0564], ["Ga", 0.8342, 0.4991, 0.0553], ["Ga", 0.0002, 0.8339, 0.0563], ["Ga", 0.001, 0.3341, 0.0551], ["N", 0.0, 0.5, 0.0704], ["N", 0.1667, 0.8333, 0.0704], ["N", 0.0, 0.0, 0.0704], ["N", 0.1667, 0.3333, 0.0704], ["N", 0.3333, 0.6667, 0.0704], ["N", 0.3333, 0.1667, 0.0704], ["N", 0.5, 0.5, 0.0704], ["N", 0.6667, 0.8333, 0.0704], ["N", 0.5, 0.0, 0.0704], ["N", 0.6667, 0.3333, 0.0704], ["N", 0.8333, 0.6667, 0.0704], ["N", 0.8333, 0.1667, 0.0704], ["Ga", 0.0, 0.5, 0.113], ["Ga", 0.1667, 0.8333, 0.113], ["Ga", 0.0, 0.0, 0.113], ["Ga", 0.1667, 0.3333, 0.113], ["Ga", 0.3333, 0.6667, 0.113], ["Ga", 0.3333, 0.1667, 0.113], ["Ga", 0.5, 0.5, 0.113], ["Ga", 0.6667, 0.8333, 0.113], ["Ga", 0.5, 0.0, 0.113], ["Ga", 0.6667, 0.3333, 0.113], ["Ga", 0.8333, 0.6667, 0.113], ["Ga", 0.8333, 0.1667, 0.113], ["N", 0.1667, 0.6667, 0.127], ["N", 0.3333, 1.0, 0.127], ["N", 0.1667, 0.1667, 0.127], ["N", 0.3333, 0.5, 0.127], ["N", 0.5, 0.8333, 0.127], ["N", 0.5, 0.3333, 0.127], ["N", 0.6667, 0.6667, 0.127], ["N", 0.8333, 1.0, 0.127], ["N", 0.6667, 0.1667, 0.127], ["N", 0.8333, 0.5, 0.127], ["N", 0.0, 0.8333, 0.127], ["N", 1.0, 0.3333, 0.127], ["Ga", 0.1667, 0.6667, 0.1695], ["Ga", 0.3333, 1.0, 0.1695], ["Ga", 0.1667, 0.1667, 0.1695], ["Ga", 0.3333, 0.5, 0.1695], ["Ga", 0.5, 0.8333, 0.1695], ["Ga", 0.5, 0.3333, 0.1695], ["Ga", 0.6667, 0.6667, 0.1695], ["Ga", 0.8333, 1.0, 0.1695], ["Ga", 0.6667, 0.1667, 0.1695], ["Ga", 0.8333, 0.5, 0.1695], ["Ga", 0.0, 0.8333, 0.1695], ["Ga", 1.0, 0.3333, 0.1695], ["N", 0.0, 0.5, 0.1835], ["N", 0.1667, 0.8333, 0.1835], ["N", 0.0, 0.0, 0.1835], ["N", 0.1667, 0.3333, 0.1835], ["N", 0.3333, 0.6667, 0.1835], ["N", 0.3333, 0.1667, 0.1835], ["N", 0.5, 0.5, 0.1835], ["N", 0.6667, 0.8333, 0.1835], ["N", 0.5, 0.0, 0.1835], ["N", 0.6667, 0.3333, 0.1835], ["N", 0.8333, 0.6667, 0.1835], ["N", 0.8333, 0.1667, 0.1835], ["Ga", 0.0, 0.5, 0.226], ["Ga", 0.1667, 0.8333, 0.226], ["Ga", 0.0, 0.0, 0.226], ["Ga", 0.1667, 0.3333, 0.226], ["Ga", 0.3333, 0.6667, 0.226], ["Ga", 0.3333, 0.1667, 0.226], ["Ga", 0.5, 0.5, 0.226], ["Ga", 0.6667, 0.8333, 0.226], ["Ga", 0.5, 0.0, 0.226], ["Ga", 0.6667, 0.3333, 0.226], ["Ga", 0.8333, 0.6667, 0.226], ["Ga", 0.8333, 0.1667, 0.226], ["N", 0.1667, 0.6667, 0.24], ["N", 0.3333, 1.0, 0.24], ["N", 0.1667, 0.1667, 0.24], ["N", 0.3333, 0.5, 0.24], ["N", 0.5, 0.8333, 0.24], ["N", 0.5, 0.3333, 0.24], ["N", 0.6667, 0.6667, 0.24], ["N", 0.8333, 1.0, 0.24], ["N", 0.6667, 0.1667, 0.24], ["N", 0.8333, 0.5, 0.24], ["N", 0.0, 0.8333, 0.24], ["N", 1.0, 0.3333, 0.24], ["H", 0.3333, 1.0, 0.2622], ["H", 0.1667, 0.1667, 0.2622], ["H", 0.3333, 0.5, 0.2622], ["H", 0.5, 0.8333, 0.2622], ["H", 0.6667, 0.6667, 0.2622], ["H", 0.6667, 0.1667, 0.2622], ["H", 0.8333, 0.5, 0.2622], ["H", 0.0, 0.8333, 0.2622], ["H", 1.0, 0.3333, 0.2622], ["O", 0.6422, 0.8459, 0.9622], ["Nd", 0.7897, 0.3495, 0.925], ["O", 0.6872, 0.7521, 0.9136], ["Nd", 0.5879, 0.3848, 0.863], ["O", 0.38, 0.5115, 0.7087], ["O", 0.9526, 0.3311, 0.894], ["O", 0.0885, 0.5712, 0.8187], ["Nd", 0.6146, 0.9332, 0.8017], ["O", 0.1099, 0.7079, 0.6975], ["O", 0.0006, 0.9976, 0.65], ["Zr", 0.9884, 0.3193, 0.6712], ["O", 0.2302, 0.3564, 0.8479], ["O", 0.6118, 0.6151, 0.8515], ["O", 0.2563, 0.9249, 0.903], ["O", 0.9815, 0.27, 0.7647], ["O", 0.476, 0.0004, 0.6502], ["O", 0.6542, 0.1942, 0.8838], ["Zr", 0.1593, 0.9881, 0.9305], ["O", 0.4838, 0.5054, 0.6518], ["Zr", 0.9226, 0.5824, 0.6827], ["Nd", 0.8469, 0.9591, 0.6815], ["Nd", 0.7875, 0.8596, 0.8669], ["O", 0.6538, 0.82, 0.6505], ["O", 0.5704, 0.5019, 0.7571], ["O", 0.364, 0.1947, 0.6516], ["Zr", 0.3926, 0.5329, 0.7574], ["O", 0.8199, 0.0472, 0.9044], ["Zr", 0.0032, 0.601, 0.8579], ["Zr", 0.8414, 0.2583, 0.7356], ["O", 0.1273, 0.0708, 0.8144], ["Nd", 0.429, 0.3463, 0.9365], ["Nd", 0.06, 0.2705, 0.9294], ["O", 0.6763, 0.3183, 0.6507], ["O", 0.6888, 0.0862, 0.7598], ["O", 0.5511, 0.1194, 0.8164], ["Zr", 0.1736, 0.167, 0.8598], ["Nd", 0.0766, 0.144, 0.7448], ["O", 0.9203, 0.4065, 0.7024], ["O", 0.9501, 0.8756, 0.9123], ["O", 0.8495, 0.1546, 0.9574], ["O", 0.9748, 0.7682, 0.8457], ["O", 0.1905, 0.1881, 0.7047], ["Zr", 0.6266, 0.386, 0.7336], ["O", 0.3702, 0.1765, 0.8545], ["O", 0.3908, 0.5072, 0.9065], ["O", 0.0032, 0.4751, 0.9547], ["Zr", 0.526, 0.1763, 0.6738], ["O", 0.997, 0.4892, 0.6503], ["O", 0.6559, 0.4624, 0.9099], ["O", 0.7787, 0.5762, 0.7155], ["Zr", 0.8186, 0.9476, 0.9384], ["O", 0.0077, 0.0233, 0.9597], ["Zr", 0.8275, 0.1745, 0.8668], ["O", 0.6242, 0.3083, 0.9594], ["O", 0.4173, 0.8783, 0.7694], ["O", 0.9459, 0.6052, 0.9029], ["O", 0.4754, 0.1942, 0.7574], ["Zr", 0.4862, 0.6801, 0.9323], ["O", 0.4943, 0.3199, 0.6993], ["O", 0.6455, 0.2027, 0.7125], ["Nd", 0.4564, 0.9825, 0.8688], ["O", 0.8115, 0.4459, 0.8494], ["Zr", 0.2827, 0.8248, 0.6742], ["O", 0.6626, 0.9717, 0.8533], ["O", 0.4277, 0.5661, 0.8063], ["O", 0.9691, 0.0894, 0.8601], ["O", 0.3079, 0.1294, 0.9592], ["Zr", 0.499, 0.0409, 0.7421], ["Zr", 0.9841, 0.854, 0.8075], ["O", 0.8432, 0.1586, 0.6506], ["O", 0.652, 0.7571, 0.7065], ["O", 0.6012, 0.7352, 0.7681], ["O", 0.2431, 0.5791, 0.7697], ["Nd", 0.7506, 0.3238, 0.8048], ["O", 0.5841, 0.4054, 0.8123], ["O", 0.2287, 0.3463, 0.9619], ["O", 0.1459, 0.833, 0.9582], ["O", 0.3367, 0.6808, 0.959], ["O", 0.8886, 0.2482, 0.8261], ["O", 0.831, 0.6724, 0.9618], ["O", 0.3864, 0.8035, 0.8286], ["Zr", 0.5053, 0.663, 0.6758], ["O", 0.1959, 0.1737, 0.9059], ["O", 0.3942, 0.9786, 0.7042], ["O", 0.7815, 0.8444, 0.8162], ["Nd", 0.1197, 0.3804, 0.8044], ["O", 0.2727, 0.3328, 0.7708], ["Zr", 0.3274, 0.3232, 0.6797], ["Zr", 0.7523, 0.7248, 0.7415], ["Nd", 0.3784, 0.1842, 0.8026], ["O", 0.1517, 0.8487, 0.7911], ["O", 0.1753, 0.853, 0.6467], ["Nd", 0.3716, 0.6012, 0.8609], ["O", 0.1718, 0.3429, 0.6532], ["O", 0.9327, 0.1764, 0.7072], ["O", 0.8543, 0.6569, 0.652], ["O", 0.912, 0.9137, 0.7342], ["O", 0.4354, 0.7799, 0.9006], ["O", 0.3505, 0.6945, 0.6552], ["O", 0.5168, 0.546, 0.9615], ["Nd", 0.1858, 0.694, 0.924], ["Zr", 0.6285, 0.6156, 0.8061], ["O", 0.7844, 0.3851, 0.7569], ["Zr", 0.8127, 0.6616, 0.9211], ["Zr", 0.2502, 0.7385, 0.7946], ["O", 0.8311, 0.6943, 0.7816], ["O", 0.1747, 0.6185, 0.8758]]}, "definitions": "The barrier for holes is the channel's valence edge less the insulator's, and that for electrons is the insulator's conduction edge less the channel's. By our own rule, the glass's valence edge passes over one filled level for every 20 anions, which in oxides usually puts it 0.2 to 0.7 eV under the highest, and with nitrogen can put it further. Its conduction edge passes over up to as many empty levels that are spread over fewer than ten atoms.", "run_times": ["r²SCAN and HSE06 on the channel's crystal in our DFT code (4 atoms): 11 s on 16 vCPUs (Intel Xeon).", "melt, quench and vibrations of the glass with PET-MAD, 6 runs (98 atoms): 2,039 to 2,282 s each on 4 vCPUs (AMD EPYC).", "r²SCAN relaxation of the glass in our DFT code, 6 runs (98 atoms): 210 to 508 s each on 16 vCPUs (AMD EPYC, Intel Xeon).", "levels of the glass in our DFT code, once with HSE06 and twice with dielectric-dependent PBE0, 6 runs (98 atoms): 217 to 545 s each on 16 vCPUs (AMD EPYC, Intel Xeon).", "melt and quench of the insulator on the channel with PET-MAD, 10 runs (275 atoms): 1,244 to 3,643 s each on 16 vCPUs (AMD EPYC).", "r²SCAN relaxation of the stack in our DFT code, 10 runs (365 atoms): 394 to 946 s each on 16 vCPUs (AMD EPYC, Intel Xeon)."]}